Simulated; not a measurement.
{"film": "amorphous In–Ga–Zn oxide (In:Ga:Zn = 2:1:1)", "defect": "an oxygen vacancy", "method": "Plane-wave PAW DFT in VASP 6.6.1, with the potentials In_d, Ga_d_GW, Zn, O and H, at 450 eV, in a periodic amorphous cell of about 72 metal atoms, made self-consistent at the one k-point (¼, ¼, ¼). Each run begins with a rough one in PBEsol, which in a charged cell gives a BRMIX warning, as it starts from neutral atoms. Every run is a single point at a structure that r²SCAN relaxed in our DFT code, in a cell that a learned potential had quenched. A defect's structure is a minimum from a search about one site. It needn't be the lowest there, nor its charge the stable one. The cell has one defect for about 100 O, and a uniform background cancels any charge. Its O are matched to the perfect film's by the least movement, which also names any vacant site, and a distance from the defect is from the nearest of that site and its H. r²SCAN and LAK are meta-GGAs, and HSE06 is a screened hybrid. A quadrupole coupling, as NMR sees it, is C_Q = eQV_zz/h, where V_zz is the largest principal value in size of the electric field gradient at the nucleus, with the atoms at rest and no spin. η is that tensor's asymmetry, from 0 to 1, and near 1 the sign of C_Q means little. Q is 2.85783 for ²H, −25.58 for ¹⁷O, 772 for ¹¹⁵In, 107 for ⁷¹Ga and 122 for ⁶⁷Zn, in mb (Pyykkö, Mol. Phys. 116, 1328, 2018), the last good to 8%. The cores are frozen, so their polarisation is left out. The atoms described are any H, any hydroxyl's O, the nearest metal to any H on metal and, where electrons are trapped, the nearby metal or pair of metals whose spheres gain most s electrons in r²SCAN. Beside an H, those must also match the metals that hold the electrons in our DFT code. If that leaves no O or no metal, the most changed one is added, which is that within 4 Å whose 1s level the defect moves most, up or down. In, Ga and Zn count as bonded to O within 2.65, 2.35 and 2.5 Å, and to H within 2.45, 2.2 and 2.25, and H to O within 1.3.", "film's_making": "The film is modelled by 8 cubic, periodic and stoichiometric cells of 171 atoms, with no surface and no hydrogen of their own. A learned potential cooled each from a melt, at 10 K/ps from 1,900 to 700 K, at no pressure. r²SCAN relaxed the cells to zero pressure, though a cube keeps a shear stress of about 1 GPa, and aged them: it put a vacancy (neutral, and +2) or a proton at each O, or a hydride beside each metal atom, relaxed, undid that and relaxed again, and kept any form that was over 0.04 eV lower with no O–O or metal–metal bond. A wider search can still find lower ones. A sputtered or ALD film isn't made so, and its structure may differ.", "known_errors": "Against PySCF's r²SCAN with all electrons in 11 small molecules, the gradients at In, Ga and Zn were on average 10 to 12% too small with the usual potentials, and 2 to 4% with semicore ones, which free the next s and p shells. With either they were about 4% too small at O, and 3% too large at H. In four cells of amorphous InGaZnO₄, semicore potentials raised In's by 10%, Ga's by 9% and Zn's by 4%. No value here is corrected for that. In five defects' cells with the usual potentials, a cutoff of 600 eV or four k-points moved an element's in r²SCAN by under 1% on average. No larger cell was tried, and no second code has repeated a film.", "lab_check": "Against seven measured couplings of Zn, Ga and O in crystalline oxides and hydroxides, r²SCAN's median miss was 20%, which misses our bar of 15%, LAK's 20% and HSE06's 18%. r²SCAN's were 20 to 26% too small at three Ga, 43% at the one Zn, and up to 17% too large at three O. With semicore potentials, which we tried afterwards, its median miss was 18%. We found none at In or H, or in a film.", "series": "Quadrupole couplings: oxygen vacancies in amorphous In–Ga–Zn oxide (In:Ga:Zn = 2:1:1)", "cell": {"name": "cell 4, site 132", "atoms_with_no_defect": "In36 Ga18 Zn18 O99", "side_Å": 13.0, "film's_density_g/cm³": 6.1}, "charge": "0", "metals_about_the_vacant_site_in_the_perfect_film": "In2Zn2", "atoms_within_4_Å_of_the_defect_or_described_below,_by_their_numbers_in_this_cell,_xyz_in_Å": "the vacant site: 0.00 0.00 0.00; In 10: 1.06 -0.48 0.49; In 34: -0.83 -0.35 -1.59; Zn 59: -0.75 1.97 0.81; O 163: -0.31 -1.19 2.02; Zn 67: -2.17 -0.23 1.57; O 137: -2.75 0.18 -0.21; O 165: -1.18 2.50 -0.93; O 134: 2.44 0.72 1.47; O 108: 0.08 -2.32 -1.91; O 116: 2.09 -2.25 0.27; O 93: -1.98 -2.39 -0.15; O 120: -1.60 1.35 2.39; O 111: 0.35 0.78 -3.22; O 113: 1.92 2.64 -0.93; Ga 38: -1.34 -2.72 1.65; O 103: 0.47 3.26 1.54; In 31: 0.46 2.91 -2.32; Zn 57: -0.29 -0.34 3.82; O 83: -2.32 0.05 -3.10; Ga 52: 1.74 -3.43 -1.10", "about_this_form": ["The perfect film here is a lower form of the cell, to which the search for this defect led.", "The film doesn't go back once this defect is undone, so its changes include a lasting rearrangement."], "nuclei": [{"nucleus": "¹⁷O of atom 113", "is": "the most changed O within 4 Å", "neighbours_(and_how_many_O_each_metal_has)": "Zn at 1.92 Å (4 O), In at 2.03 Å (6 O), In at 2.13 Å (6 O)", "from_the_defect_Å": 3.4, "in_the_perfect_film": "Zn at 1.96 Å (4 O), Zn at 1.99 Å (4 O), In at 2.15 Å (6 O), In at 2.16 Å (6 O)", "moved_from_there_Å": 0.11, "in_the_perfect_film_in_r²SCAN": {"C_Q_MHz": -1.95, "η": 0.85}, "C_Q_MHz": {"r²SCAN": 5.1, "LAK": 4.81, "HSE06": 5.31}, "η": {"r²SCAN": 0.54, "LAK": 0.47, "HSE06": 0.6}}, {"nucleus": "¹¹⁵In of atom 10", "is": "a metal with a share of the trapped electrons", "neighbours": "O at 2.06, 2.08 and 2.18 Å; nearest metal In at 2.81 Å", "from_the_defect_Å": 1.26, "in_the_perfect_film": "O at 2.00, 2.07, 2.08, 2.14 and 2.24 Å; nearest metal Zn at 3.15 Å", "moved_from_there_Å": 1.0, "s_electrons_gained_in_r²SCAN": 0.14, "in_the_perfect_film_in_r²SCAN": {"C_Q_MHz": 181, "η": 0.52}, "C_Q_MHz": {"r²SCAN": 254, "LAK": -262, "HSE06": 269}, "η": {"r²SCAN": 0.94, "LAK": 0.98, "HSE06": 0.96}}, {"nucleus": "¹¹⁵In of atom 34", "is": "a metal with a share of the trapped electrons", "neighbours": "O at 2.15, 2.20, 2.31 and 2.42 Å; nearest metal In at 2.81 Å", "from_the_defect_Å": 1.83, "in_the_perfect_film": "O at 2.08, 2.09, 2.09 and 2.11 Å; nearest metal Zn at 3.22 Å", "moved_from_there_Å": 0.39, "s_electrons_gained_in_r²SCAN": 0.08, "in_the_perfect_film_in_r²SCAN": {"C_Q_MHz": -203, "η": 0.6}, "C_Q_MHz": {"r²SCAN": -277, "LAK": -285, "HSE06": -293}, "η": {"r²SCAN": 0.58, "LAK": 0.57, "HSE06": 0.58}}], "other_atoms_within_4_Å": {"columns": "the atom (and its neighbours), its distance from the defect in Å, C_Q in MHz in the perfect film in r²SCAN, the same here in r²SCAN, LAK and HSE06, and η here in r²SCAN", "rows": ["Zn 59 (3 O, was 4 O) 2.26 -17.2 47.6 47.9 47.9 0.48", "O 163 (InGaZn2) 2.36 3.77 -3.21 -3.15 -3.27 0.87", "Zn 67 (4 O) 2.69 46.9 33.4 34.0 33.8 0.24", "O 137 (In3Zn, was In2Zn) 2.76 3.33 -1.58 -1.50 -1.68 0.80", "O 165 (In2Zn) 2.91 -4.08 3.65 3.37 3.83 0.58", "O 134 (In4) 2.94 1.67 2.19 2.06 2.27 0.77", "O 108 (In2Ga2) 3.01 -3.01 2.38 2.21 2.53 0.99", "O 116 (InGa2) 3.08 3.69 4.73 4.27 5.03 0.25", "O 93 (InGa2) 3.10 5.50 4.96 4.73 5.12 0.72", "O 120 (InZn2, was In2Zn2) 3.18 1.80 2.96 2.84 3.03 0.96", "O 111 (In2Ga2, was In2Ga) 3.33 5.31 -2.23 -2.07 -2.33 0.51", "Ga 38 (4 O) 3.45 -15.5 -29.7 -29.8 -31.0 0.36", "O 103 (In2Zn2) 3.63 -2.81 -1.82 -1.74 -1.91 0.32", "In 31 (6 O) 3.75 165 -304 -303 -323 0.71", "Zn 57 (4 O) 3.84 15.9 -16.4 16.9 -17.0 0.99", "O 83 (In2Ga) 3.87 5.95 5.69 5.24 6.03 0.13", "Ga 52 (5 O) 4.00 24.3 -19.0 -19.1 -19.7 0.96"]}, "run_times": ["r²SCAN ground state, with core levels and field gradients, in VASP, 2 runs (170 to 171 atoms): 451 to 461 s each on 16 vCPUs (AMD EPYC, Intel Xeon).", "LAK ground state, with core levels and field gradients, in VASP (170 atoms): 1,077 s on 16 vCPUs (Intel Xeon).", "HSE06 ground state, with core levels and field gradients, in VASP (170 atoms): 3,008 s on 16 vCPUs (Intel Xeon)."]}